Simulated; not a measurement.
{"formula": "CdSnP2", "space_group": "I-42d", "property": "large polarons", "method": {"name": "r²SCAN+rVV10, by Fröhlich's model and Feynman's solution of it, from the band masses, the Born charges and the vibrations at Γ, with the response to a field in r²SCAN", "program": "dft", "known_error": "In our tests on six simple semiconductors and halides, the electrons' coupling lay within 20% of the value that follows from measurements in five (listed by Devreese, arXiv:cond-mat/0004497) and was half of it in CuCl (whose measured phonon we took from memory), and holes, edges of d or f bands and compounds of Pb, Bi or Po weren't tested."}, "notes": ["Spin–orbit coupling is left out. Where an edge is made of the levels of Sn, other than s levels, it can change that carrier's mass severalfold, and the other values change with the mass.", "Masses are in electron masses, at the polar phonons' energy from each band edge, and α is the Fröhlich coupling. The model leaves out short-range forces, which can trap a carrier whatever its α."], "caution": "Some of these results are doubtful; see the notes after them.", "structure": {"cell": {"a": 5.911, "c": 11.551}, "sites": [["Cd", "4a", 0, 0, 0], ["Sn", "4b", 0, 0, 0.5], ["P", "8d", 0.2571, 0.25, 0.125]], "relaxed_in": "r²SCAN+rVV10", "starting_structure": "a calculated one from the Materials Project"}, "values": {"electron_frohlich_coupling": 0.097, "electron_polaron_binding_meV": 3.8, "electron_polaron_mass_m_e": 0.08, "hole_frohlich_coupling": 0.195, "hole_polaron_binding_meV": 7.6, "hole_polaron_mass_m_e": 0.33, "mean_longitudinal_polar_phonon_meV": 39}, "ground_state": {"method": "r²SCAN+rVV10", "program": "dft", "energy_above_hull_meV_per_atom": 0, "magnetic_order": "none"}, "notes_on_the_results": {"notes": ["ε∞ is 10.62 and ε₀ is 13.3, and 1/ε∞ − 1/ε₀, as a mean over directions, is 0.0190. The longitudinal polar modes that screen most lie between 36 and 44 meV.", "Electrons, at Γ: the conductivity mass is 0.079, and α uses ⟨√m⟩² = 0.075. Summed over the polar modes, α is 0.10, and with a mean phonon of 39 meV the length √(ħ/2mω) is 36.1 Å. The polaron is bound by 3.8 meV, and its mass is 0.080.", "Holes, at Γ: the conductivity mass is 0.32, and α uses ⟨√m⟩² = 0.30. Summed over the polar modes, α is 0.20, and with a mean phonon of 39 meV the length √(ħ/2mω) is 18.1 Å. The polaron is bound by 7.6 meV, and its mass is 0.33. With the band's anisotropy, the coupling adds to the polaron's mass, to first order, as α = 0.23 would in a round band. By direction and band, the masses run from about 0.067 to 0.46 or more, so one mass stands for them only roughly.", "Each band within 0.12 eV of an edge is calculated out to 0.4 Å⁻¹ from it, and interpolated smoothly between the calculated directions. The conductivity mass is from the carriers' mean squared speed in those bands, by Boltzmann's weights. Their kT is set to two fifths of the phonons' energy, so that a parabolic band's current would be carried at that energy.", "For the coupling and the range of masses, a band is taken as a parabola in each direction, which understates α and the polaron's mass where it flattens further out. Where it doesn't reach the phonons' energy, the parabola is fitted where it comes nearest to that, and is rough. In the coupling, a split-off band counts by its Boltzmann factor at 300 K, or is left out if it's over 0.04 eV away and flat in some direction. A polaron's mass is the conductivity mass times the factor that Feynman's whole solution gives for the ellipsoid that best fits its band.", "With so narrow a calculated gap, ε∞ and a light band's mass can be far off, and the polarons' values with them.", "The remaining notes are on the crystal's structure and ground state.", "At its size, the gap in r²SCAN+rVV10 is typically 20 to 40% too narrow, by our tests, and can be under half the real one."]}, "run_times": {"this_property": ["r²SCAN+rVV10 finite-difference Γ-point phonons with their ground state (8 atoms, 147 k-points): 1.7 min on 16 vCPUs (AMD EPYC).", "r²SCAN DFPT permittivity and Born charges with their ground state, 2 runs (8 atoms): 2.6 min (147 k-points, 256-point k-mesh for the field's response in a reduced basis) and 11 min (432 k-points, 1,512-point k-mesh for the field's response in a reduced basis) on 16 vCPUs (Intel Xeon).", "r²SCAN+rVV10 single point with band energies (8 atoms, 147 k-points, bands at 49 k-points): 17 s on 4 vCPUs (AMD EPYC).", "Together these used 4.2 vCPU-hours."]}}